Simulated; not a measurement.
{"formula": "Bi2AlSe2BrCl4", "space_group": "P-1", "property": "band gap under pressure", "method": {"name": "r²SCAN+rVV10, from cells of slightly less and more volume with the shape and atoms relaxed, at 0 K", "program": "dft", "known_error": "In our tests of r²SCAN on nine mostly stiff crystals without moments, the gap's dE/d ln V was on average 1.0 eV from the measured one and its dE/dP 7 meV per GPa, though a soft crystal's error per GPa can be many times that."}, "notes": ["Its molecules, chains or layers are only weakly bound to one another, so the modulus, and any slope per GPa, is rough.", "The slopes leave out spin–orbit coupling, which can change them.", "The remaining notes are on the crystal's structure and ground state.", "Without spin–orbit coupling, the gap in r²SCAN+rVV10 of a compound of Pb, Bi or Po can be far wider than the real one, as it is in PbTe and Bi₂Te₃.", "With spin–orbit coupling a gap in r²SCAN+rVV10 is usually too narrow, so it needn't be nearer the real one than the gap without."], "caution": "Some of these results are doubtful; see the notes after them.", "values": {"gap_slope_with_pressure_meV_per_GPa": 27.2, "gap_slope_with_log_volume_eV": -0.63, "least_direct_gap_slope_with_log_volume_eV": -0.74, "hydrostatic_bulk_modulus_GPa": 23.0}, "structure": {"cell": {"a": 6.827, "b": 8.217, "c": 11.319, "alpha": 68.86, "beta": 73.73, "gamma": 72.49}, "sites": [["Bi", "2i", 0.2786, 0.1208, 0.1235], ["Bi", "2i", 0.2788, 0.6133, 0.1309], ["Al", "2i", 0.1646, 0.2285, 0.4624], ["Se", "2i", 0.4316, 0.7103, 0.8652], ["Se", "2i", 0.4392, 0.2104, 0.8562], ["Br", "1a", 0, 0, 0], ["Br", "1c", 0, 0.5, 0], ["Cl", "2i", 0.051, 0.1534, 0.6668], ["Cl", "2i", 0.0604, 0.6487, 0.6618], ["Cl", "2i", 0.3353, 0.9888, 0.4095], ["Cl", "2i", 0.3493, 0.4229, 0.4154]], "relaxed_in": "r²SCAN+rVV10", "starting_structure": "a measured one from the Crystallography Open Database"}, "ground_state": {"method": "r²SCAN+rVV10", "program": "dft", "energy_above_hull_meV_per_atom": 0, "band_gap_eV": 1.47, "band_gap_with_spin_orbit_eV": 0.8, "magnetic_order": "none"}, "notes_on_the_results": {"notes": ["With 2% less and more volume (steps of 0.02 in ln V), and the shape and atoms relaxed, the pressure changes by +0.49 and −0.43 GPa, which is a bulk modulus of 23.0 GPa. Each 1% of volume changes a by 0.48%, b by 0.20% and c by 0.33%, and the angles too.", "The r²SCAN+rVV10 gap changes by +13 meV when squeezed and by −12 meV when stretched, so dE/d ln V is −0.63 eV and dE/dP is 27.2 meV per GPa.", "The least direct gap changes by +15 meV when squeezed and by −15 meV when stretched, so its dE/d ln V is −0.74 eV and its dE/dP is 32.1 meV per GPa.", "A slope of under 1 eV in the volume is within the method's error, so even its sign is unsure."]}, "run_times": {"this_property": ["r²SCAN+rVV10 relaxation in a fixed cell, 9 runs (20 atoms, 90 k-points): from 18 s (1 step) to 69 s (6 steps) on 16 vCPUs (AMD EPYC), summing to 7.3 min.", "r²SCAN+rVV10 single point with band energies, 3 runs (20 atoms, 18 k-points, bands at 40 k-points): 11 to 13 s each on 16 vCPUs (AMD EPYC), summing to 37 s.", "Together these used 2.1 vCPU-hours."]}}